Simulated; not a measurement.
{"formula": "LaAc3N4", "space_group": "Cmmm", "property": "relaxed structure and formation energy", "method": {"name": "r²SCAN", "program": "dft", "known_error": "On compounds other than oxides and halides in our tests, it missed measured formation enthalpies by 0.06 eV per atom and volumes by 1.6% on average."}, "notes": ["A learned potential took the relaxation's first steps, and DFT finished it. No distortion of lower symmetry was looked for, except any that an order of spins or orbitals brings, so the crystal may be unstable against one.", "The values with spin–orbit coupling rest on a further run, with no atom moved. All the others leave it out.", "The hull is built from a list of measured and predicted phases of these elements, in the same method. Most of those were relaxed by a learned potential and then loosely by DFT, which in a few left the potential's cell as it was.", "A label such as Ac1 counts that element's sites, in the structure's order.", "The formation energy is relative to double hcp La, fcc Ac and N₂ molecules.", "Our list of phases has no other structure of this formula, so none was compared.", "Actinium has no stable isotope, so this crystal is radioactive."], "caution": "Some of these results are doubtful; see the notes after them.", "values": {"formation_energy_eV_per_atom": -1.332, "energy_above_hull_meV_per_atom": 19, "cohesive_energy_eV_per_atom": 5.54, "band_gap_eV": 0.0, "states_at_fermi_level_per_eV_per_atom": 0.03, "unenhanced_sommerfeld_coefficient_mJ_per_K2_per_mol_of_atoms": 0.07, "density_g_per_cm3": 8.85, "volume_Å3_per_atom": 20.56, "magnetic_order": "none", "formation_energy_with_spin_orbit_eV_per_atom": -1.333, "band_gap_with_spin_orbit_eV": 0.0, "states_at_fermi_level_with_spin_orbit_per_eV_per_atom": 0.07, "dimensions_of_bonding": 3, "is_polar": false, "nearest_neighbours_Å": {"La–N": 2.7, "Ac–N": 2.74}, "neighbours": {"La": "6 N (2 at 2.70 and 4 at 2.71 Å), 10 Ac at 3.87 Å and 2 La at 3.87 Å [LaN₆ octahedron]", "Ac1": "6 N at 2.77 Å, 10 Ac at 3.87 Å and 2 La at 3.87 Å [AcN₆ octahedron]", "Ac2": "6 N at 2.74 Å, 4 La at 3.87 Å and 8 Ac at 3.87 Å [AcN₆ octahedron]", "N1": "2 La at 2.71 Å and 4 Ac (2 at 2.74 and 2 at 2.77 Å)", "N2": "1 La at 2.70 Å and 5 Ac (4 at 2.74 and 1 at 2.77 Å)"}, "lowest_mixture_of_other_formulas": [{"formula": "AcN", "space_group": "P6_3mc", "share_of_atoms": 0.75, "formation_energy_eV_per_atom": -1.291, "structure_is_from": "the Materials Project"}, {"formula": "LaN", "space_group": "I4mm", "share_of_atoms": 0.25, "formation_energy_eV_per_atom": -1.531, "structure_is_from": "our own calculations"}], "energy_above_that_mixture_meV_per_atom": 19}, "structure": {"cell": {"a": 7.75, "b": 10.954, "c": 3.874}, "sites": [["La", "2a", 0, 0, 0], ["Ac", "2b", 0.5, 0, 0], ["Ac", "4f", 0.25, 0.25, 0.5], ["N", "4h", 0.2448, 0, 0.5], ["N", "4i", 0, 0.2467, 0]], "relaxed_in": "r²SCAN", "before_relaxation": {"source": "a calculated one from the Alexandria database", "space_group": "Cmmm", "cell": {"a": 7.753, "b": 10.956, "c": 3.876}, "sites": [["La", "2a", 0, 0, 0], ["Ac", "2b", 0.5, 0, 0], ["Ac", "4f", 0.25, 0.25, 0.5], ["N", "4h", 0.2444, 0, 0.5], ["N", "4i", 0, 0.2466, 0]]}}, "notes_on_the_results": {"notes": ["The states at the Fermi level are averaged over about 0.1 eV. Its bands overlap so little that this average may be what gives it most of them, so they and the Sommerfeld coefficient are only rough.", "Through its 6 N, La shares edges with 2 La and 10 Ac, and corners with 6 Ac. Through its 6 N, Ac1 shares edges with 2 La and 10 Ac, and corners with 6 La. Through its 6 N, Ac2 shares edges with 4 La and 8 Ac, and corners with 6 Ac (Ac–N–Ac 178 to 179°).", "The LaN in the mixture lies 12 meV per atom below a measured form, which is in space group Fm-3m (COD 1537959).", "The relaxed crystal is itself among the listed phases, one from Alexandria.", "No lower state came from starting with parallel spins.", "Any gap is under 0.05 eV, as the valence and conduction bands touch or nearly do. They are at most 0.01 eV apart.", "With spin–orbit coupling it has no gap, as the valence and conduction bands overlap by at least 0.02 eV.", "Its bands, in r²SCAN, touch or overlap only slightly, and that functional can close a real gap."]}, "run_times": {"relaxation_and_ground_state": ["The learned potential PET-MAD, first guess at the structure, which DFT may not use (8 atoms): 9 s on 4 vCPUs (AMD EPYC).", "r²SCAN single point, 5 runs (8 atoms): from 6 s (224 k-points, light settings) to 36 s (224 k-points, spin-polarised, light settings) on 4 vCPUs, summing to 1.8 min.", "r²SCAN relaxation (8 atoms, 120 k-points, 9 steps): 2.5 min on 4 vCPUs (Intel Xeon).", "r²SCAN relaxation (8 atoms, 240 k-points, 4 steps): 8 s on 16 vCPUs (AMD EPYC).", "r²SCAN single point with band energies, 2 runs (8 atoms, 250 k-points): 26 s (bands at 246 k-points) and 39 s (bands at 708 k-points) on 16 vCPUs (Intel Xeon).", "r²SCAN single point with band energies (8 atoms, 250 k-points, bands at 8 k-points): 20 s on 4 vCPUs (Intel Xeon).", "r²SCAN single point with density of states (8 atoms, 128 k-points, 1,024-point k-mesh for the density of states): 12 s on 16 vCPUs (Intel Xeon).", "r²SCAN+SOC single point with density of states (8 atoms, 128 k-points, 1,024-point k-mesh for the density of states): 2.7 min on 16 vCPUs (Intel Xeon).", "r²SCAN+SOC single point with band energies (8 atoms, 128 k-points, bands at 10 k-points): 14 s on 16 vCPUs (AMD EPYC).", "Together these used 89 vCPU-minutes."]}}